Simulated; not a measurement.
{"formula": "Ti4ZnInO2", "space_group": "P-6m2", "property": "electric field gradients and quadrupole couplings", "method": {"name": "r²SCAN", "program": "dft", "known_error": "In our tests on 74 crystals, 83 quadrupole couplings of various elements lay typically 10% from the measured ones, and within 25% four times in five, though small ones can be far off."}, "notes": ["The gradients are for atoms at rest. Vzz is the tensor's principal value of largest size. A coupling is the size of eQVzz/h, for the isotope's tabulated quadrupole moment Q (Stone, IAEA, INDC(NDS)-0833, 2021). A site's number counts its element's sites in the structure's order.", "Spin–orbit coupling is left out, which can move the gradients at and beside In. In our tests it moved some heavy elements' by next to nothing, and Bi's in Bi₂Se₃ by over half."], "caution": "Some of these results are doubtful; see the notes after them.", "structure": {"cell": {"a": 3.016, "c": 13.775}, "sites": [["Ti", "2g", 0, 0, 0.3278], ["Ti", "2h", "1/3", "2/3", 0.1556], ["Zn", "1a", 0, 0, 0], ["In", "1d", "1/3", "2/3", 0.5], ["O", "2i", "2/3", "1/3", 0.2396]], "relaxed_in": "r²SCAN", "starting_structure": "a calculated one from the Open Quantum Materials Database"}, "values": {"sites": {"Ti1": {"Vzz_1e21_V_per_m2": 0.52, "asymmetry": 0.0, "isotope": "49Ti", "quadrupole_coupling_size_MHz": 3.11, "highest_NQR_line_MHz": 0.665}, "Ti2": {"Vzz_1e21_V_per_m2": 0.65, "asymmetry": 0.0, "isotope": "49Ti", "quadrupole_coupling_size_MHz": 3.9, "highest_NQR_line_MHz": 0.836}, "Zn": {"Vzz_1e21_V_per_m2": -9.61, "asymmetry": 0.0, "isotope": "67Zn", "quadrupole_coupling_size_MHz": 28.3, "highest_NQR_line_MHz": 8.5}, "In": {"Vzz_1e21_V_per_m2": -19.9, "asymmetry": 0.0, "Vzz_axis": "along c", "isotope": "115In", "quadrupole_coupling_size_MHz": 372, "highest_NQR_line_MHz": 62.0}, "O": {"Vzz_1e21_V_per_m2": -0.74, "asymmetry": 0.0, "isotope": "17O", "quadrupole_coupling_size_MHz": 0.459, "highest_NQR_line_MHz": 0.138}}}, "ground_state": {"method": "r²SCAN", "program": "dft", "energy_above_hull_meV_per_atom": 133, "magnetic_order": "none"}, "notes_on_the_results": {"notes": ["By Löwdin's projections, In's p orbital along the axis of Vzz holds 1.08 electrons, and the two across it 0.68 each on average. These counts move charge from anions to cations, so they compare only between sites with like neighbours, and to about 0.03 electron. In our tests such counts followed large changes of a gradient, but not always those of about 10%.", "At Ti1, Ti2, Zn and O, a coarser mesh of k-points may change the gradient by up to a quarter, or by 0.04 × 10²¹ V/m² where it is small."]}, "run_times": {"this_property": ["r²SCAN single point with electric field gradients (8 atoms, 4,374 k-points): 30 s on 16 vCPUs (Intel Xeon).", "r²SCAN single point with electric field gradients (8 atoms, 2,205 k-points): 86 s on 4 vCPUs (Intel Xeon).", "r²SCAN single point (8 atoms, 1,024 k-points): 54 s on 4 vCPUs (Intel Xeon).", "Together these used 17 vCPU-minutes."]}}